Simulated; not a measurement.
{"formula": "KAgHfTe2Se", "space_group": "P2_1/m", "property": "point defect", "of": {"defect": "N on Se's site"}, "method": {"name": "HSE06 supercell at one k-point, with the atoms held where r²SCAN+rVV10 left them after a search in PBEsol, and corrected for its size", "program": "VASP 6.6.1, with our DFT code for the band gap and the permittivities, and pydefect 0.10.1 for the correction"}, "notes": ["Only the nearest neighbours are listed, so longer bonds may be left out.", "A shallow level's depth isn't the hybrid's own, since the model takes its mass and permittivity from the study in r²SCAN.", "The remaining notes are on the crystal's structure and ground state.", "r²SCAN+rVV10 puts Cu's and Ag's filled d levels too high, so such a compound's gap is typically 0.6 to 1.1 eV too narrow, and can close."], "caution": "Some of these results are doubtful; see the notes after them.", "values": {"host_band_gap_eV": 0.62, "stable_charges": [0, -1], "transition_levels": [{"charges": "0/-1", "above_valence_band_eV": 0.03, "below_conduction_band_eV": 0.59, "kind": "shallow acceptor"}]}, "structure": {"cell": {"a": 8.557, "b": 4.096, "c": 10.297, "beta": 109.94}, "sites": [["K", "2e", 0.2404, 0.25, 0.2254], ["Ag", "2e", 0.4261, 0.25, 0.8989], ["Hf", "2e", 0.8219, 0.25, 0.3454], ["Te", "2e", 0.4067, 0.25, 0.6268], ["Te", "2e", 0.7803, 0.25, 0.0597], ["Se", "2e", 0.9594, 0.25, 0.627]], "relaxed_in": "r²SCAN+rVV10", "starting_structure": "a calculated one from the Open Quantum Materials Database"}, "ground_state": {"method": "r²SCAN+rVV10", "program": "our DFT code", "energy_above_hull_meV_per_atom": 0, "magnetic_order": "none"}, "notes_on_the_results": {"notes": ["Charges from +1 to −1 were calculated, in a supercell of 48 atoms whose images lie 10.9 Å apart. There, at one mean-value k-point, away from Γ, VASP relaxed ten defect structures with PBEsol, and then, with r²SCAN+rVV10, the best at each charge that the defect held. A relaxation stops, often at its first step in the second functional, once it is predicted to gain under 4 meV more in the first or 8 meV in the second, and that gain is counted. One that runs out of steps may have up to 50 meV left. The size correction (after Kumagai and Oba) uses a static permittivity of 9 to 25 by axis, from our DFT code's perturbation theory with r²SCAN. That functional gives this crystal a direct gap of only 0.35 eV, so the permittivity is a rough one, from a coarse k-mesh that avoids the points of high symmetry.", "VASP then ran HSE06 on two of the defect's structures and on the perfect cell, with the atoms held. Those are the states that were stable in r²SCAN or might become so, and the hybrid hasn't tested any other charge. The valence-band top is the perfect cell's highest level, moved by r²SCAN's step from its k-point to the true top, and the gap of 0.6 eV is HSE06's by our DFT code. These values leave out spin–orbit coupling, which narrows the ground state's gap by 0.04 eV.", "As the Fermi level rises through the gap, the defect's charge goes from 0 to −1. (0/−1) is shallow: no deeper state of its hole was found, and a hydrogen-like model with a calculated band mass of 0.44 free-electron masses binds it by roughly 0.028 eV. No positive state was found to be stable in the gap.", "Counting from the valence-band top, the study from r²SCAN+rVV10's energies, in the same gap, has (0/−1) shallow, about 0.028 eV from the valence-band top by a hydrogen-like model.", "At a charge of −1, it has 3 Hf at 2.07 Å, where Se had 3 Hf at 2.73 Å and 2 K at 3.35 Å (of which 2 K are now 3.96 Å away), and lies 0.7 Å off the site."], "on_the_method": {"known_error": "Only two deep acceptors' levels were checked, which were 0.06 and 0.13 eV deeper than measured."}}, "run_times": {"this_property": ["Our DFT code, r²SCAN single point, 2 runs (12 atoms): 18 s (32 k-points) and 43 s (120 k-points) on 4 vCPUs (Intel Xeon).", "Our DFT code, r²SCAN single point with band energies, 2 runs (12 atoms, 72 k-points): 15 s (bands at 120 k-points) and 21 s (bands at 37 k-points) on 16 vCPUs.", "Our DFT code, r²SCAN single point with band energies (12 atoms, 70 k-points, bands at 4 k-points): 27 s on 4 vCPUs (Intel Xeon).", "Our DFT code, HSE06 single point with band energies, 2 runs (12 atoms, 48 k-points): 6.0 min (bands at 3 k-points) and 6.5 min (bands at 5 k-points) on 16 vCPUs (Intel Xeon).", "Our DFT code, HSE06 single point (12 atoms, 48 k-points): 2.9 min on 16 vCPUs (Intel Xeon).", "Our DFT code, r²SCAN DFPT permittivity and Born charges with their ground state (12 atoms, 30 k-points): 5.8 min on 16 vCPUs (Intel Xeon).", "Our DFT code, r²SCAN DFPT Γ-point phonons with their ground state (12 atoms, 30 k-points): 23 min on 16 vCPUs (Intel Xeon).", "pydefect, finite-size charge corrections, 10 runs: 2 to 3 s each on 4 vCPUs, summing to 23 s.", "Its runs, timed or not, include those on the perfect crystal, and the semilocal search for the defect's structures."]}}